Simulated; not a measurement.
{"formula": "Ag3NbBr2Cl6", "space_group": "C2/m", "property": "orbital make-up of the electronic states", "method": {"name": "r²SCAN+rVV10, with Löwdin's projections of the states", "program": "our DFT code", "known_error": "In our tests on 61 crystals, our DFT code and VASP agreed within 0.05 eV on a centre and 1 point on a share nine times in ten, but another choice of orbitals often changes a share by 10 to 60% of itself, and typically moves a centre by 0.1 eV, or by 0.3 for an early metal's d and 0.7 for a metal's p."}, "notes": ["Our DFT code projects the states on free atoms' orbitals, made orthogonal by Löwdin's method, and our own script averages over energy, so counts and shares are approximate.", "A shell's centre is the mean energy of the middle 80% of its filled states, over all its element's atoms, and its marks are the means around their 10% and 90% points. Its count includes its share of the bonds, so a formally empty shell has one too.", "Energies are from the valence-band top, and states are counted down to −12 eV, or −17 for Nb 4d, Br 4p and Cl 3p. A shell may have gaps between its marks, so its centre is a mean and needn't be a level. Weight in a distant band can pull a mark far out, and the centre too.", "The shares of the highest filled and the lowest empty state are means over any states that are degenerate with them. Those within 0.3 eV can differ, since a flatter band nearby can outweigh that state.", "The rest of the states lies in shells that aren't named, such as most elements' outer s, or in no orbital, as between the atoms. Most metals' empty p shells aren't projected on, so their neighbours' counts and shares take in part of that weight.", "These states are calculated without spin–orbit coupling, which would split Br 4p.", "The remaining notes are on the crystal's structure and ground state.", "r²SCAN+rVV10 puts Cu's and Ag's filled d levels too high, so such a compound's gap is typically 1 to 2 eV too narrow, and can close."], "values": {"filled_shells": {"Ag 4d": {"electrons_per_atom": 9.9, "centre_eV": -2.36, "lower_mark_eV": -3.9, "upper_mark_eV": -1.0}, "Nb 4d": {"electrons_per_atom": 3.5, "centre_eV": null, "lower_mark_eV": null, "upper_mark_eV": -1.3}, "Br 4p": {"electrons_per_atom": 5.5, "centre_eV": -2.21, "lower_mark_eV": -4.3, "upper_mark_eV": -0.5}, "Cl 3p": {"electrons_per_atom": 5.3, "centre_eV": -3.48, "lower_mark_eV": -5.1, "upper_mark_eV": -1.5}}, "shares_within_0.3_eV_of_the_valence_band_top_percent": {"Ag 4d": 40, "Br 4p": 33, "Cl 3p": 17, "Nb 4d": 4, "the rest": 6}, "shares_within_0.3_eV_of_the_conduction_band_bottom_percent": {"Nb 4d": 65, "Cl 3p": 24, "Br 4p": 3, "Ag 4d": 2, "the rest": 6}, "shares_of_the_highest_filled_state_percent": {"Ag 4d": 42, "Br 4p": 33, "Cl 3p": 21, "the rest": 4}, "shares_of_the_lowest_empty_state_percent": {"Nb 4d": 71, "Cl 3p": 23, "the rest": 6}}, "structure": {"cell": {"a": 14.436, "b": 7.297, "c": 5.741, "beta": 94.52}, "sites": [["Ag", "2a", 0, 0, 0], ["Ag", "4f", 0.25, 0.25, 0.5], ["Nb", "2d", 0, 0.5, 0.5], ["Br", "4i", 0.1797, 0, 0.2152], ["Cl", "4i", 0.3759, 0, 0.7452], ["Cl", "8j", 0.0771, 0.2679, 0.7329]], "relaxed_in": "r²SCAN+rVV10", "starting_structure": "a calculated one from the Alexandria database"}, "ground_state": {"method": "r²SCAN+rVV10", "program": "our DFT code", "energy_above_hull_meV_per_atom": 30, "magnetic_order": "none"}, "notes_on_the_results": {"notes": ["Part of Nb 4d lies far down, among the s bands, which pull its lower mark down to −12.2 eV, and can pull its centre too, which comes out at −4.85 eV, so neither is given as a value."]}, "run_times": {"this_property": ["Our DFT code, r²SCAN+rVV10 single point with density of states (12 atoms, 5×5×5 k-mesh, 810-point k-mesh for the density of states): 58 s on 16 vCPUs (Intel Xeon)."]}}